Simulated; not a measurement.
{"formula": "SrPd4SnP2", "space_group": "P4/mmm", "property": "optical response and colour of a metal", "method": {"name": "r²SCAN", "program": "our DFT code", "known_error": "In our tests on 21 metals, its reflectance near 633 nm missed the measured one by 4 percentage points in the median, but by 19 to 28 in copper, TiN and AuAl₂, and in an earlier test by 38 in VN."}, "notes": ["The spectrum is that of independent particles, without local fields or spin–orbit coupling. The free electrons' damping isn't calculated, but taken as 0.1 eV. The transitions between bands are smeared by 0.1 eV, and their lifetimes, which would smooth peaks and dips, are left out.", "A reflectance is a flat surface's at normal incidence, and the colour is that of its mirror reflection in daylight. They and ε are means over polarisations. The film is free-standing and has that mean ε, and the sunlight is AM1.5G. The sphere is far smaller than the wavelength, and a value for a range is a mean over photon energy.", "The lowest plasmon is taken as the first energy at which ε₁ rises through zero with an ε₂ under 2, or under 5 if that zero is sharp. The strongest peak of energy loss can lie far higher. Over 8 eV ε₁ often grazes zero, so the plasmon can be many eV wide, and another zero could have counted. Its energy hasn't been tested against measurement."], "values": {"unscreened_plasma_energy_of_free_electrons_eV": 4.69, "least_unscreened_plasma_energy_over_polarisations_eV": 3.96, "polarisation_of_plasmon_and_onset": "across c", "lowest_plasmon_eV": 14.17, "interband_onset_eV": null, "reflectance_percent": {"450 nm": 40, "550 nm": 44, "633 nm": 57, "650 nm": 57}, "permittivity_at_633_nm": {"ε1": -6.1, "ε2": 11}, "interband_ε2": {"0.5 eV": 23, "0.75 eV": 25, "1 eV": 23, "1.25 eV": 32, "1.5 eV": 19, "2 eV": 9.8, "3 eV": 7.8, "5 eV": 5.6}, "plasmonic_quality_−ε1/ε2_at_633_nm": 0.57, "colour_CIELAB": {"L*": 74, "a*": 9, "b*": 7, "C*": 12}, "sunlight_absorbed_by_an_opaque_piece_percent": 43, "daylight_through_a_10_nm_film_percent": 46, "width_of_hyperbolic_range_eV": 0.0, "absorption_of_a_small_sphere_in_water_um2_per_um3": {"400 to 700 nm": 25, "700 to 1350 nm": 7.2}, "mean_interband_ε2_from_800_to_2500_nm": 25}, "structure": {"cell": {"a": 4.292, "c": 7.932}, "sites": [["Sr", "1a", 0, 0, 0], ["Pd", "4i", 0, 0.5, 0.2963], ["Sn", "1b", 0, 0, 0.5], ["P", "2h", 0.5, 0.5, 0.1435]], "relaxed_in": "r²SCAN", "starting_structure": "a calculated one from the Alexandria database"}, "ground_state": {"method": "r²SCAN", "program": "our DFT code", "energy_above_hull_meV_per_atom": 49, "magnetic_order": "none"}, "repeats": [{"of": "a metal's optical spectrum", "report": ["Where the record gives no value, any figure that this repeat has for it isn't a value either.", "Optical spectrum by independent particles, in VASP with r²SCAN, on the structure that r²SCAN relaxed in our DFT code, without local fields or spin–orbit coupling. It takes from our DFT code what the highest bands add to ε₁. The free electrons' damping isn't calculated, but taken as 0.1 eV. VASP smears the transitions by 0.24 eV, against 0.1 in our DFT code, so more of the lowest ones' absorption can show at 0.5 eV.", "The free electrons' plasma energy is 4.60 eV (4.9 across c and 3.9 along c). The plasmon is given for light polarised across c, where the crystal conducts best. That polarisation's ε₁ first rises through zero at 2.21 eV, but with an ε₂ of 7.8 that is too damped to count as a plasmon. The lowest zero that is sharp, or has little loss, is the plasmon at 14.18 eV.", "The transitions between bands give a mean ε₂ of 34 at 0.5 eV, 26 at 1 eV, 10 at 2 eV, 7.9 at 3 eV and 5.8 at 5 eV. For light polarised across c, their ε₂ is already over 1 at 0.3 eV, the lowest energy that is looked at, so no onset is given. A clear window, in which it stays under 1 just above the plasmon, is looked for only where the plasmon lies under 5 eV.", "At 633 nm (1.96 eV) the mean ε is −5.6 + 11i, so that −ε₁/ε₂ is 0.51, and a flat surface reflects 55%, as a mean over polarisations. By axis, ε is −2.5 + 10i across c and −12 + 13i along c. By axis it reflects 48% across c and 69% along c, a contrast of 21 points.", "It reflects 40% at 450 nm, 44% at 550 nm and 56% at 650 nm. In daylight that is a lightness L* of 74, with a* = 6 (red is positive and green negative) and b* = 8 (yellow is positive and blue negative), for a chroma of 10.", "An opaque piece absorbs 43% of sunlight (AM1.5G), and a free film 10 nm thick, with its ε averaged over directions, would pass 44% of daylight.", "A sphere of it in water, far smaller than the wavelength, has a cross-section for absorption, in μm² for each μm³, of 25 from 400 to 700 nm and 7.4 from 700 to 1350 nm, as means over photon energy. It has no strong, clear peak between 0.5 and 5 eV, but rises to 55 by 5 eV. The sphere's plasmon needs ε₁ near −3.5 and a small ε₂.", "From 800 to 2500 nm the transitions between bands give a mean ε₂ of 26. Within that range their ε₂ is 34 at 0.5 eV, 25 at 0.75 eV, 26 at 1 eV, 27 at 1.25 eV and 20 at 1.5 eV.", "From 2.22 eV to 3.66 eV, ε₁ is negative for one polarisation and positive for another, and that is the widest of several such stretches. But to count as hyperbolic it has to be larger in size than ε₂ in both, and no such range is 0.05 eV wide. Within that stretch it comes nearest at 3.02 eV, where ε is 2.5 + 8.3i across c and −3.1 + 7.4i along c.", "These values are from the mean of the spectra on several k-meshes, whose plasma energies are 4.6, 4.6 and 4.6 eV."]}], "notes_on_the_results": {"notes": ["The free electrons' plasma energy is 4.69 eV (5.0 across c and 4.0 along c). The plasmon is given for light polarised across c, where the crystal conducts best. That polarisation's ε₁ first rises through zero at 2.25 eV, but with an ε₂ of 6.8 that is too damped to count as a plasmon. The lowest zero that is sharp, or has little loss, is the plasmon at 14.17 eV.", "Up to 8 eV, the mean ε₂ of the transitions between bands has local peaks of 32 at 1.2 eV and 9.2 at 2.6 eV. For light polarised across c, the ε₂ of the transitions between bands is already over 1 at 0.3 eV, the lowest energy that is looked at, so no onset is given. A clear window, in which it stays under 1 just above the plasmon, is looked for only where the plasmon lies under 5 eV.", "At 633 nm, by axis, ε is −2.9 + 10i across c and −13 + 12i along c. Depending on the polarisation, it reflects 49% across c and 71% along c, a contrast of 22 points.", "The absorption of a small sphere of it in water has no strong, clear peak between 0.5 and 5 eV, but rises to 57 μm² per μm³ by 5 eV. The sphere's plasmon needs ε₁ near −3.5 and a small ε₂.", "From 2.25 eV to 3.71 eV, ε₁ is negative for one polarisation and positive for another, and that is the widest of several such stretches. But to count as hyperbolic it has to be larger in size than ε₂ in both, and no such range is 0.05 eV wide. Within that stretch it comes nearest at 2.43 eV, where ε is 2.9 + 7.9i across c and −2.9 + 7.7i along c."]}, "run_times": {"this_property": ["Our DFT code, r²SCAN single point with independent-particle optics (8 atoms, 392 k-points, 196-point k-mesh for the optics, 125 bands, k·p interpolation between the k-points): 72 s on 4 vCPUs (AMD EPYC)."]}}